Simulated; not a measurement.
{"formula": "La2AgSi2", "space_group": "C2/m", "property": "magnetic moments under pressure", "method": {"name": "r²SCAN, from cells of slightly less and more volume with the shape and atoms relaxed, at 0 K", "program": "dft", "known_error": "In our tests of r²SCAN on three strongly magnetic metals, the net moment's fall with pressure was within 12% of the measured one in two of them, but three times too small in YFe₂, and in 29 crystals whose d ln m/d ln V was 1 or more, another meta-GGA found no magnetic order in half, and typically differed by a factor of two in the rest."}, "notes": ["The remaining notes are on the crystal's structure and ground state.", "r²SCAN can give a metal moments that are too large, or that the real one lacks, and can choose the wrong order."], "caution": "The crystal's structure or ground state is in some doubt; see the notes after the results.", "structure": {"cell": {"a": 11.291, "b": 4.479, "c": 11.133, "beta": 118.99}, "sites": [["La", "4i", 0.1044, 0, 0.4081], ["La", "4i", 0.2915, 0, 0.8432], ["Ag", "4i", 0.4307, 0, 0.1781], ["Si", "4i", 0.0408, 0, 0.9201], ["Si", "4i", 0.3907, 0, 0.3928]], "relaxed_in": "r²SCAN", "starting_structure": "a calculated one from the Alexandria database"}, "values": {"log_moment_slope_with_log_volume": 0.72, "hydrostatic_bulk_modulus_GPa": 69.1}, "ground_state": {"method": "r²SCAN", "program": "dft", "energy_above_hull_meV_per_atom": 26, "magnetic_order": "ferromagnetic", "kind_of_order_is_decided_in_this_method": false}, "notes_on_the_results": {"notes": ["With 2% less and more volume (steps of 0.02 in ln V), and the shape and atoms relaxed, in the same magnetic order, the pressure changes by +1.42 and −1.34 GPa, which is a bulk modulus of 69.1 GPa. Each 1% of volume changes a by 0.43%, b by 0.24% and c by 0.25%, and the angles too.", "The integral of the spin density's size, which is 0.18 μB per atom, changes by −1.36% when squeezed and by +1.50% when stretched, so d ln m/d ln V is 0.72. The net moment changes by −0.010 and +0.012 μB per formula unit.", "The remaining notes are on the crystal's structure and ground state.", "The magnetic order is undecided, since the lowest states are too close to rank with confidence."]}, "run_times": {"this_property": ["r²SCAN relaxation in a fixed cell, 7 runs (10 atoms, 450 k-points, spin-polarised): from 36 s (3 steps) to 98 s (5 steps) on 16 vCPUs (AMD EPYC), summing to 7.4 min."]}}